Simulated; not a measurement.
{"formula": "BaSiN2", "space_group": "Pnma", "property": "effective masses", "method": {"name": "r²SCAN without spin–orbit coupling or phonons, as the bare bands' conductivity masses, averaged over each edge's carriers at 300 K", "program": "The DFT code and BoltzTraP2 26.3.1", "known_error": "In our tests against HSE06 with spin–orbit coupling, r²SCAN's mean masses were 8% off for the electrons of 12 semiconductors and 13% off for the holes of nine, which were mostly too light."}, "notes": ["A carrier's mass is the harmonic mean over directions.", "The distance to the next band is the least at one k-point, among the states within 0.1 eV of the edge.", "Coordinates of k are in the reciprocal axes of the conventional cell.", "The remaining notes are on the crystal's structure and ground state.", "The gap in r²SCAN is typically 20 to 30% too narrow, by our tests."], "values": {"electron_mass_mₑ": 1.0, "electron_masses_by_direction_mₑ": {"along a": 0.57, "along c": 1.4, "along b": 2.2}, "electron_density_of_states_mass_mₑ": 1.7, "effective_density_of_conduction_states_at_300_K_per_cm3": 5.4e+19, "conduction_bottom_at": "Γ", "distance_to_the_next_conduction_band_eV": 0.43, "hole_mass_mₑ": 0.75, "hole_masses_by_direction_mₑ": {"along b": 0.4, "along c": 0.97, "along a": 1.9}, "hole_density_of_states_mass_mₑ": 2.8, "effective_density_of_valence_states_at_300_K_per_cm3": 1.2e+20, "valence_top_at": "zone-boundary point k = (0.5, 0, 0.5)", "distance_to_the_next_valence_band_eV": 0.0}, "structure": {"cell": {"a": 5.578, "b": 5.635, "c": 7.503}, "sites": [["Ba", "4c", 0.0967, 0.25, 0.3812], ["Si", "4c", 0.0506, 0.25, 0.8717], ["N", "4a", 0, 0, 0], ["N", "4c", 0.349, 0.25, 0.8055]], "relaxed_in": "r²SCAN", "starting_structure": "a guess, made by putting other elements into another crystal's structure, and relaxing or resizing it with learned potentials"}, "ground_state": {"method": "r²SCAN", "program": "dft", "energy_above_hull_meV_per_atom": 91, "magnetic_order": "none"}, "notes_on_the_results": {"notes": ["The valence band comes within 0.02 eV of its top at Γ too.", "Two bands meet at the valence top, to within 5 meV.", "The remaining notes are on the crystal's structure and ground state.", "The crystal's relaxation began in space group Pna2_1 with 16 atoms in the primitive cell, and ended within 0.03 Å of the higher symmetry of space group Pnma.", "The crystal lies 91 meV per atom above another structure of this formula, a measured one (COD 4311195) in space group Cmce."]}, "run_times": {"this_property": ["r²SCAN single point with band energies, 2 runs (16 atoms, 36 k-points): 8 s (bands at 1 k-point) and 18 s (bands at 50 k-points) on 4 vCPUs (AMD EPYC).", "r²SCAN single point with band energies, 5 runs (16 atoms, 36 k-points): from 10 s (bands at 253 k-points) to 18 s (bands at 320 k-points) on 16 vCPUs (AMD EPYC), summing to 74 s.", "BoltzTraP2, band interpolation and Boltzmann transport (16 atoms, 5 bands, 757 irreducible k-points): 19 s on 4 vCPUs (AMD EPYC).", "Together these used 23 vCPU-minutes."]}}